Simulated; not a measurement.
{"formula": "HfPdSn", "space_group": "F-43m", "property": "relaxed structure and ground state", "method": {"name": "vdW-DF3-opt2", "program": "VASP 6.6.1", "in_general": "The crystal is relaxed with density functional theory in VASP, a plane-wave PAW code, using vdW-DF3-opt2, a nonlocal van der Waals functional, with spin. DFT starts from a learned potential's guess (PET-MAD or PET-OMat) where that lies near the starting structure, and from the starting structure too where the guess goes far. A few collinear magnetic orders are tried wherever a moment survives, and the relaxation keeps the starting symmetry unless such an order lowers it. All this is at 0 K, for perfectly ordered crystals, without zero-point energy, spin–orbit coupling or a Hubbard U. VASP gives the energies, forces and stresses, and our own optimiser moves the atoms and the cell, with the stress corrected for the finite cutoff."}, "values": {"volume_Å3_per_atom": 20.96, "density_g_per_cm3": 10.66, "formation_energy_eV_per_atom": -0.717, "band_gap_eV": 0.39, "least_direct_gap_eV": 1.24, "magnetic_order": "none"}, "structure": {"cell": {"a": 6.313}, "sites": [["Hf", "4a", 0, 0, 0], ["Pd", "4c", 0.25, 0.25, 0.25], ["Sn", "4b", 0.5, 0.5, 0.5]], "relaxed_in": "vdW-DF3-opt2", "starting_structure": "a measured one from the Crystallography Open Database", "before_relaxation": {"space_group": "F-43m", "cell": {"a": 6.299}, "sites": [["Hf", "4a", 0, 0, 0], ["Pd", "4c", 0.25, 0.25, 0.25], ["Sn", "4b", 0.5, 0.5, 0.5]]}}, "measured": ["Measured at an unlisted temperature: a = 6.299 Å (Marazza et al., Journal of the Less-Common Metals 39, 341, 1975; COD 1527754). The relaxed volume is 0.7% larger."], "notes_on_the_results": {"notes": ["Relaxed HfPdSn: space group F-43m, 3 atoms in the primitive cell, 20.96 Å³ per atom, 10.66 g/cm³", "Neighbours: Hf has 4 Pd at 2.73 Å and 6 Sn at 3.16 Å. Pd has 4 Sn at 2.73 Å and 4 Hf at 2.73 Å. Sn has 4 Pd at 2.73 Å and 6 Hf at 3.16 Å.", "Formation energy: −0.717 eV per atom, from hcp Hf (space group P6_3/mmc), fcc Pd (space group Fm-3m, ferromagnetic in vdW-DF3-opt2, unlike the real metal) and white Sn (space group I4_1/amd; vdW-DF3-opt2 puts this form 13 meV per atom lower than grey Sn).", "Magnetism: no moments survive from a start with parallel spins.", "Band gap (vdW-DF3-opt2): 0.39 eV, indirect, from Γ to X. The least direct gap is 1.24 eV, at X."]}, "run_times": {"this_calculation": ["VASP, vdW-DF3-opt2 single point, 3 runs (3 atoms): from 19 s (4×4×4 k-mesh, spin-polarised, light settings) to 35 s (8×8×8 k-mesh) on 16 vCPUs (AMD EPYC), summing to 75 s.", "The learned potential PET-OMat, finite-difference Hessian to precondition DFT's relaxation (3 atoms): 7 s on 4 vCPUs (AMD EPYC).", "VASP, vdW-DF3-opt2 relaxation (3 atoms, 5×5×5 k-mesh, 3 steps): 43 s on 16 vCPUs (AMD EPYC).", "VASP, vdW-DF3-opt2 single point with band energies (3 atoms, 7×7×7 k-mesh, bands at 96 k-points): 39 s on 16 vCPUs (AMD EPYC).", "Together these used 42 vCPU-minutes."]}}